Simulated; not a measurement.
{"material": "amorphous Al₂Mg₂O₅ on monolayer MoSe₂", "family": "amorphous insulators on monolayer channels", "design": {"channel": "MoSe2", "host": "Mg", "guest": "Al", "share": 0.5, "nitrogen": 0}, "what": "one periodic stack of amorphous Al₂Mg₂O₅ and monolayer MoSe₂, with two interfaces", "formula": "Al34Mg34Mo12H8O89Se24", "method": "A stack is periodic, with one perfect trigonal prismatic sheet of 12 formula units between the two faces of a film of the insulator. The film was melted and quenched alone by the learned potential PET-MAD, with every mass set to 25 u, and four hydrogens on each face, which extra anions balance (two H₂O in an oxide). Restraints kept it within 21 Å, the anions apart, and each hydrogen on an anion near its face. That potential, with D3's dispersion, laid the sheet on the film and set the stack's height. Then r²SCAN+rVV10 relaxed its atoms for up to about eight steps at Γ, and r²SCAN at one other k-point lined up the sheet and the film's middle by the potentials at their atoms. The insulator's edges are medians over 6 cells of the glass alone, which PET-MAD quenched and r²SCAN relaxed. They are from PBE0 with 1/ε∞ of exact exchange, in one snapshot of PET-MAD's zero-point and 300 K vibrations. The sheet is cut from the 2H crystal, as r²SCAN+rVV10 relaxes that. Its edges are the free sheet's in HSE06, each moved as spin–orbit coupling moves r²SCAN's. The code is our DFT code, but for the crystal, the spin–orbit shifts and the glass's ε∞, which are VASP's.", "check_against_measurements": {"summary": "This method failed its check, against 20 barriers for holes by photoemission on MoS₂ and WS₂ of one or more layers. A change of insulator was 1.31 eV off (root mean square), where 0.5 was allowed and predicting no change gives 1.28. The values were 1.0 eV off, and the worst, one each of TiO₂ and ZnO, 2.5 eV. Three changes of channel on silica were 0.95 eV off, against 0.57. Six conduction edges by internal photoemission were from 0.4 eV too low to 1.4 eV too high. These figures are from before hydrogen was tethered to the anions in the melt. The channel's gap, which the barrier for electrons subtracts, is unchecked, as are the density, the permittivity and the bonds.", "properties": {}}, "caveats": ["The barriers rest on the dipoles of the film's faces, which the potential and the assumed amount of hydrogen set, and the standard errors leave that out. The potential feels no long-range field, and nothing keeps a film unpolarised. So a stack's barriers are for the film's middle, between faces whose own can differ by 2 eV. An insulator that is grown on a sheet may meet it quite differently, and its screening of the sheet's gap isn't included.", "A stack has a gap if r²SCAN gives it over 0.3 eV at its one k-point. The others are averaged in, and the mean is unsound if they are the majority.", "By our own rule, a cell is partly crystallised if its cations' strongest Bragg peak is over half a perfect crystal's. Glassy ones have 0.15 to 0.4 of it, and some lie between.", "The hybrid's gaps of these glasses can miss those of real films by about 2 eV either way. Silica's is 9.9 eV against a measured 8.9 (Afanas'ev and Stesmans, 2000).", "The quick quench leaves defects in some films, such as molecules of water, or silicon with under four anions."], "this_stack": {"electron_barrier_ev": 2.213, "hole_barrier_ev": 2.585, "r2scan_gap_at_one_k_point_ev": 1.989}, "mean_of_all_stacks": {"electron_barrier_ev": 2.383, "hole_barrier_ev": 2.412, "percent_with_a_gap": 100.0}, "partly_crystallised": false, "strongest_bragg_peak_of_the_cations": 0.187, "closest_pair_across_without_hydrogen": {"atoms": "Se–O", "angstrom": 2.88}, "hydrogens_on_no_anion": 0, "oxygens_with_two_or_more_hydrogens": 0, "quench_ps": 15.3, "structure_from_learned_potential": {"lattice_angstrom": [[11.46, 0.0, 0.0], [-5.73, 9.924, 0.0], [0.0, 0.0, 26.704]], "sites_fractional": [["Mo", 0.1777, 0.6934, 0.0555], ["Se", 0.8423, 0.3591, 0.9935], ["Se", 0.8426, 0.3598, 0.1177], ["Mo", 0.3419, 0.0261, 0.0553], ["Se", 0.0107, 0.6924, 0.9945], ["Se", 0.0093, 0.6929, 0.1171], ["Mo", 0.1756, 0.1931, 0.0558], ["Se", 0.8437, 0.8615, 0.9927], ["Se", 0.8419, 0.8592, 0.117], ["Mo", 0.3403, 0.525, 0.0545], ["Se", 0.009, 0.1941, 0.9945], ["Se", 0.0089, 0.1929, 0.1177], ["Mo", 0.5092, 0.8627, 0.0542], ["Se", 0.1749, 0.5263, 0.9929], ["Se", 0.1768, 0.5267, 0.1174], ["Mo", 0.5088, 0.3601, 0.0554], ["Se", 0.1754, 0.0269, 0.9933], ["Se", 0.1751, 0.0257, 0.1172], ["Mo", 0.6781, 0.6935, 0.054], ["Se", 0.3419, 0.3586, 0.9931], ["Se", 0.3422, 0.3611, 0.1174], ["Mo", 0.8419, 0.0267, 0.0554], ["Se", 0.5097, 0.6933, 0.9931], ["Se", 0.5098, 0.6944, 0.1138], ["Mo", 0.6762, 0.1932, 0.0557], ["Se", 0.3418, 0.8605, 0.9926], ["Se", 0.3433, 0.8603, 0.1172], ["Mo", 0.8421, 0.5253, 0.0554], ["Se", 0.5093, 0.1934, 0.9936], ["Se", 0.5084, 0.1929, 0.1171], ["Mo", 0.0091, 0.8601, 0.0552], ["Se", 0.6758, 0.5248, 0.9929], ["Se", 0.6763, 0.5279, 0.1168], ["Mo", 0.0094, 0.3604, 0.0557], ["Se", 0.6768, 0.0286, 0.993], ["Se", 0.6751, 0.0259, 0.1173], ["O", 0.1328, 0.4016, 0.8445], ["O", 0.8506, 0.1622, 0.82], ["Al", 0.4747, 0.4524, 0.6051], ["O", 0.4227, 0.7401, 0.879], ["O", 0.2054, 0.8092, 0.5412], ["Mg", 0.3561, 0.2032, 0.5474], ["O", 0.8602, 0.6876, 0.8994], ["Al", 0.4157, 0.9601, 0.4035], ["O", 0.2081, 0.5502, 0.5488], ["O", 0.0224, 0.5906, 0.5924], ["O", 0.1994, 0.4454, 0.6789], ["O", 0.015, 0.3231, 0.7521], ["Mg", 0.6895, 0.6112, 0.6792], ["Al", 0.4237, 0.2025, 0.6627], ["Al", 0.9767, 0.3404, 0.8134], ["Mg", 0.458, 0.4871, 0.2425], ["Mg", 0.9768, 0.9802, 0.3401], ["O", 0.6972, 0.0183, 0.4881], ["Al", 0.0368, 0.6254, 0.7843], ["O", 0.9246, 0.6943, 0.7899], ["Mg", 0.9184, 0.8496, 0.758], ["Al", 0.3714, 0.939, 0.5218], ["O", 0.9396, 0.3625, 0.4794], ["O", 0.0681, 0.4583, 0.3268], ["O", 0.5023, 0.9851, 0.8279], ["Mg", 0.6082, 0.379, 0.2901], ["Al", 0.4665, 0.4676, 0.353], ["O", 0.9989, 0.3013, 0.5893], ["O", 0.4509, 0.367, 0.6629], ["Al", 0.6877, 0.4288, 0.53], ["O", 0.0911, 0.291, 0.4113], ["O", 0.5748, 0.1063, 0.4118], ["Al", 0.1067, 0.4187, 0.4528], ["O", 0.6851, 0.1182, 0.7373], ["Mg", 0.5035, 0.7805, 0.6126], ["Mg", 0.8881, 0.4845, 0.4424], ["Al", 0.0421, 0.0205, 0.5469], ["O", 0.1403, 0.1352, 0.2261], ["O", 0.3676, 0.0279, 0.3525], ["O", 0.2739, 0.0563, 0.7966], ["O", 0.6802, 0.858, 0.5631], ["O", 0.5934, 0.5726, 0.3959], ["O", 0.3598, 0.5453, 0.3596], ["O", 0.574, 0.8789, 0.6787], ["O", 0.7321, 0.3139, 0.3026], ["Mg", 0.0049, 0.7575, 0.5949], ["Al", 0.6161, 0.7898, 0.7209], ["O", 0.0212, 0.111, 0.8808], ["O", 0.3234, 0.913, 0.4578], ["Al", 0.5408, 0.0071, 0.7014], ["Al", 0.9621, 0.1955, 0.3694], ["O", 0.6039, 0.7817, 0.3394], ["Mg", 0.6441, 0.1405, 0.3402], ["O", 0.9231, 0.0589, 0.5245], ["O", 0.8197, 0.6592, 0.6212], ["Mg", 0.9548, 0.4172, 0.5528], ["O", 0.5032, 0.6713, 0.2295], ["O", 0.1329, 0.8373, 0.6508], ["O", 0.9739, 0.8433, 0.5349], ["O", 0.1947, 0.718, 0.813], ["Al", 0.2574, 0.3617, 0.8234], ["O", 0.7651, 0.3789, 0.5749], ["O", 0.5025, 0.6376, 0.523], ["Mg", 0.6065, 0.6379, 0.4631], ["O", 0.5303, 0.3748, 0.5595], ["Al", 0.7708, 0.0326, 0.549], ["Mg", 0.855, 0.5068, 0.6396], ["Mg", 0.2094, 0.2385, 0.4546], ["Mg", 0.2337, 0.7653, 0.6866], ["Al", 0.3287, 0.1564, 0.3625], ["Mg", 0.1553, 0.7445, 0.4698], ["O", 0.3802, 0.8063, 0.3747], ["Mg", 0.508, 0.2075, 0.4552], ["O", 0.7399, 0.5972, 0.5137], ["Al", 0.5626, 0.8238, 0.5072], ["Al", 0.8287, 0.7219, 0.8405], ["Mg", 0.1707, 0.6364, 0.3668], ["Mg", 0.349, 0.4329, 0.7098], ["O", 0.1871, 0.128, 0.5142], ["Mg", 0.3253, 0.9145, 0.7945], ["O", 0.5265, 0.9733, 0.2878], ["O", 0.9946, 0.1669, 0.3074], ["O", 0.9684, 0.6971, 0.4435], ["Mg", 0.7069, 0.2946, 0.7125], ["O", 0.6107, 0.2904, 0.7916], ["Mg", 0.6038, 0.1857, 0.5858], ["Al", 0.4717, 0.7212, 0.3849], ["Mg", 0.7502, 0.1973, 0.4523], ["O", 0.5195, 0.3628, 0.2266], ["O", 0.7831, 0.7979, 0.4572], ["Al", 0.2006, 0.6811, 0.581], ["Mg", 0.6587, 0.1498, 0.8077], ["O", 0.8841, 0.5217, 0.3701], ["O", 0.7316, 0.1222, 0.5918], ["Mg", 0.2641, 0.6075, 0.8412], ["Al", 0.558, 0.8755, 0.8452], ["O", 0.2561, 0.4231, 0.4751], ["O", 0.5566, 0.1643, 0.6648], ["Mg", 0.1778, 0.4153, 0.6088], ["O", 0.867, 0.772, 0.347], ["Al", 0.6887, 0.6891, 0.3456], ["O", 0.8371, 0.2456, 0.3759], ["O", 0.3788, 0.531, 0.815], ["O", 0.2937, 0.6794, 0.2918], ["O", 0.2731, 0.1084, 0.6957], ["O", 0.1295, 0.579, 0.4355], ["Al", 0.2362, 0.508, 0.306], ["Mg", 0.9268, 0.9736, 0.6695], ["Al", 0.1539, 0.2098, 0.2835], ["Mg", 0.4269, 0.2293, 0.8148], ["O", 0.6958, 0.3541, 0.4713], ["Al", 0.1991, 0.1123, 0.7527], ["Mg", 0.7466, 0.4857, 0.7831], ["O", 0.275, 0.2901, 0.7662], ["O", 0.5616, 0.6211, 0.6233], ["Mg", 0.7116, 0.703, 0.5746], ["O", 0.3404, 0.1101, 0.6083], ["Al", 0.9598, 0.6996, 0.3728], ["Mg", 0.8359, 0.9808, 0.4574], ["O", 0.0819, 0.6007, 0.7222], ["O", 0.3262, 0.2863, 0.8638], ["O", 0.3508, 0.2083, 0.4258], ["Mg", 0.3012, 0.8576, 0.3142], ["O", 0.9199, 0.4591, 0.8082], ["O", 0.6691, 0.5964, 0.8172], ["O", 0.8669, 0.8854, 0.8231], ["O", 0.5927, 0.5506, 0.3024], ["O", 0.8877, 0.3567, 0.6711], ["O", 0.1204, 0.7686, 0.3485], ["O", 0.7434, 0.481, 0.7069], ["O", 0.7778, 0.8109, 0.7071], ["Al", 0.1914, 0.0048, 0.6423], ["Mg", 0.8717, 0.1393, 0.7409], ["O", 0.4589, 0.861, 0.5436], ["O", 0.2713, 0.3905, 0.2778], ["Al", 0.8783, 0.7424, 0.4859], ["Al", 0.0545, 0.4393, 0.7041], ["Al", 0.8727, 0.2191, 0.6323], ["O", 0.3127, 0.7217, 0.6299], ["O", 0.5837, 0.7975, 0.7881], ["O", 0.0544, 0.0094, 0.6136], ["O", 0.3777, 0.9163, 0.724], ["O", 0.3207, 0.402, 0.5762], ["Mg", 0.4969, 0.7837, 0.2817], ["Al", 0.8877, 0.392, 0.3357], ["Al", 0.3327, 0.515, 0.5277], ["O", 0.5297, 0.6049, 0.7269], ["O", 0.0303, 0.0278, 0.7347], ["Al", 0.5419, 0.6231, 0.7939], ["O", 0.5286, 0.7639, 0.4447], ["O", 0.1767, 0.1103, 0.3318], ["O", 0.899, 0.0333, 0.3923], ["O", 0.8782, 0.1051, 0.6715], ["O", 0.702, 0.9416, 0.8805], ["O", 0.4708, 0.1188, 0.5245], ["Al", 0.8599, 0.021, 0.8539], ["O", 0.4489, 0.3119, 0.3361], ["H", 0.5226, 0.3213, 0.1958], ["H", 0.4883, 0.6907, 0.1957], ["H", 0.5446, 0.0209, 0.2564], ["H", 0.2153, 0.1342, 0.2108], ["H", 0.951, 0.7372, 0.9115], ["H", 0.2564, 0.2066, 0.8803], ["H", 0.4537, 0.7152, 0.9085], ["H", 0.0362, 0.186, 0.9014]]}, "structure_after_r2scan": {"lattice_angstrom": [[11.46, 0.0, 0.0], [-5.73, 9.924, 0.0], [0.0, 0.0, 26.704]], "sites_fractional": [["Mo", 0.2318, 0.764, 0.0518], ["Se", 0.8979, 0.4313, 0.9891], ["Se", 0.8966, 0.4298, 0.1142], ["Mo", 0.3966, 0.0958, 0.0509], ["Se", 0.0645, 0.7633, 0.9903], ["Se", 0.0641, 0.7639, 0.1138], ["Mo", 0.2307, 0.264, 0.0519], ["Se", 0.8966, 0.9285, 0.9889], ["Se", 0.8978, 0.9305, 0.1142], ["Mo", 0.3962, 0.5964, 0.052], ["Se", 0.0642, 0.2647, 0.99], ["Se", 0.0629, 0.2626, 0.1141], ["Mo", 0.5644, 0.9324, 0.0506], ["Se", 0.2297, 0.5962, 0.9897], ["Se", 0.2302, 0.5971, 0.1144], ["Mo", 0.5629, 0.4305, 0.0525], ["Se", 0.2297, 0.0973, 0.9891], ["Se", 0.2314, 0.0967, 0.1132], ["Mo", 0.732, 0.7632, 0.0519], ["Se", 0.3974, 0.4308, 0.9897], ["Se", 0.3959, 0.4305, 0.1147], ["Mo", 0.8968, 0.0957, 0.0513], ["Se", 0.5649, 0.763, 0.9899], ["Se", 0.5652, 0.7667, 0.1124], ["Mo", 0.7321, 0.2639, 0.0512], ["Se", 0.3966, 0.9297, 0.9883], ["Se", 0.3984, 0.9311, 0.1136], ["Mo", 0.896, 0.5961, 0.0519], ["Se", 0.5643, 0.2648, 0.9894], ["Se", 0.5639, 0.2615, 0.1128], ["Mo", 0.0634, 0.9306, 0.0516], ["Se", 0.7283, 0.5947, 0.9901], ["Se", 0.7303, 0.5967, 0.1147], ["Mo", 0.0634, 0.4305, 0.0521], ["Se", 0.7319, 0.0981, 0.9884], ["Se", 0.731, 0.097, 0.1134], ["O", 0.1218, 0.3863, 0.8458], ["O", 0.8394, 0.148, 0.8222], ["Al", 0.4629, 0.4365, 0.6062], ["O", 0.4115, 0.7276, 0.881], ["O", 0.1925, 0.7924, 0.5415], ["Mg", 0.3432, 0.1873, 0.5482], ["O", 0.8778, 0.6746, 0.8976], ["Al", 0.4017, 0.9444, 0.4034], ["O", 0.1962, 0.5331, 0.5501], ["O", 0.0107, 0.5747, 0.5935], ["O", 0.1875, 0.4284, 0.6799], ["O", 0.0018, 0.3075, 0.7532], ["Mg", 0.6794, 0.5964, 0.6807], ["Al", 0.4118, 0.1867, 0.6642], ["Al", 0.9654, 0.3261, 0.8145], ["Mg", 0.4442, 0.4738, 0.242], ["Mg", 0.9649, 0.9645, 0.3407], ["O", 0.6841, 0.0009, 0.4889], ["Al", 0.0259, 0.6105, 0.7851], ["O", 0.9161, 0.6819, 0.7898], ["Mg", 0.9065, 0.8377, 0.76], ["Al", 0.3581, 0.9222, 0.5219], ["O", 0.9276, 0.3466, 0.4801], ["O", 0.0535, 0.4431, 0.3267], ["O", 0.4908, 0.9711, 0.8296], ["Mg", 0.596, 0.366, 0.2902], ["Al", 0.4522, 0.4522, 0.3528], ["O", 0.9851, 0.2839, 0.5904], ["O", 0.4396, 0.3514, 0.6641], ["Al", 0.6753, 0.4119, 0.5309], ["O", 0.0789, 0.2774, 0.4113], ["O", 0.5615, 0.0898, 0.412], ["Al", 0.0953, 0.4038, 0.4535], ["O", 0.6732, 0.1027, 0.7392], ["Mg", 0.491, 0.7649, 0.6138], ["Mg", 0.8754, 0.468, 0.4431], ["Al", 0.0296, 0.0045, 0.5478], ["O", 0.1229, 0.1164, 0.2266], ["O", 0.354, 0.0124, 0.3524], ["O", 0.2609, 0.0411, 0.7981], ["O", 0.6664, 0.8411, 0.5643], ["O", 0.5796, 0.5564, 0.3957], ["O", 0.3455, 0.5295, 0.3593], ["O", 0.5606, 0.8621, 0.6807], ["O", 0.7183, 0.2986, 0.3029], ["Mg", 0.9923, 0.7409, 0.5962], ["Al", 0.604, 0.774, 0.7228], ["O", 0.0079, 0.1007, 0.8849], ["O", 0.3099, 0.8987, 0.4578], ["Al", 0.5287, 0.9915, 0.7032], ["Al", 0.9495, 0.1798, 0.37], ["O", 0.5886, 0.7657, 0.3393], ["Mg", 0.6308, 0.1246, 0.3403], ["O", 0.9099, 0.0421, 0.5258], ["O", 0.8071, 0.6427, 0.6225], ["Mg", 0.9429, 0.4007, 0.5535], ["O", 0.4891, 0.6569, 0.2268], ["O", 0.1197, 0.8227, 0.6524], ["O", 0.9611, 0.8273, 0.5362], ["O", 0.1824, 0.7026, 0.815], ["Al", 0.2485, 0.3486, 0.8253], ["O", 0.7525, 0.3615, 0.5759], ["O", 0.491, 0.6204, 0.5238], ["Mg", 0.5929, 0.6207, 0.4632], ["O", 0.5184, 0.3591, 0.5605], ["Al", 0.7573, 0.0154, 0.55], ["Mg", 0.8421, 0.4901, 0.6402], ["Mg", 0.1952, 0.2215, 0.4548], ["Mg", 0.2222, 0.751, 0.6874], ["Al", 0.3163, 0.1418, 0.3623], ["Mg", 0.142, 0.7297, 0.4697], ["O", 0.3658, 0.7907, 0.375], ["Mg", 0.4944, 0.1904, 0.4557], ["O", 0.7294, 0.5805, 0.515], ["Al", 0.5493, 0.8062, 0.5077], ["Al", 0.8256, 0.7087, 0.8421], ["Mg", 0.1566, 0.6202, 0.3673], ["Mg", 0.339, 0.4181, 0.7107], ["O", 0.1744, 0.1114, 0.5147], ["Mg", 0.3133, 0.8997, 0.796], ["O", 0.5144, 0.9586, 0.2878], ["O", 0.9801, 0.1506, 0.3079], ["O", 0.9546, 0.6815, 0.444], ["Mg", 0.6954, 0.2792, 0.7138], ["O", 0.5984, 0.2756, 0.7934], ["Mg", 0.5901, 0.1683, 0.5864], ["Al", 0.4568, 0.7055, 0.3849], ["Mg", 0.7367, 0.1803, 0.4532], ["O", 0.5089, 0.3519, 0.2264], ["O", 0.7689, 0.7811, 0.4588], ["Al", 0.189, 0.6652, 0.5814], ["Mg", 0.6473, 0.1359, 0.8094], ["O", 0.8704, 0.505, 0.3708], ["O", 0.7174, 0.1047, 0.593], ["Mg", 0.2534, 0.5933, 0.843], ["Al", 0.5476, 0.8625, 0.8469], ["O", 0.2435, 0.4062, 0.4761], ["O", 0.5444, 0.1477, 0.6665], ["Mg", 0.1643, 0.3962, 0.6096], ["O", 0.8526, 0.7553, 0.3471], ["Al", 0.6745, 0.6741, 0.3457], ["O", 0.8239, 0.2293, 0.3762], ["O", 0.3714, 0.5177, 0.819], ["O", 0.2803, 0.6635, 0.2917], ["O", 0.2604, 0.0941, 0.6969], ["O", 0.1166, 0.5635, 0.4362], ["Al", 0.221, 0.4921, 0.3059], ["Mg", 0.9152, 0.9592, 0.6705], ["Al", 0.1392, 0.1943, 0.2837], ["Mg", 0.4143, 0.2125, 0.8171], ["O", 0.6823, 0.3365, 0.4722], ["Al", 0.1876, 0.0987, 0.7541], ["Mg", 0.7357, 0.4706, 0.7846], ["O", 0.2656, 0.2772, 0.7681], ["O", 0.549, 0.6051, 0.625], ["Mg", 0.6991, 0.6868, 0.5756], ["O", 0.3293, 0.095, 0.6095], ["Al", 0.9451, 0.6828, 0.3735], ["Mg", 0.8239, 0.9645, 0.4584], ["O", 0.0718, 0.5849, 0.7234], ["O", 0.3126, 0.2694, 0.8662], ["O", 0.3384, 0.1932, 0.4257], ["Mg", 0.2851, 0.8409, 0.3141], ["O", 0.9094, 0.4454, 0.8096], ["O", 0.6625, 0.5846, 0.8207], ["O", 0.8582, 0.8714, 0.8268], ["O", 0.5778, 0.5369, 0.3021], ["O", 0.8756, 0.3409, 0.6721], ["O", 0.106, 0.7525, 0.3495], ["O", 0.7319, 0.4654, 0.7085], ["O", 0.766, 0.7963, 0.7089], ["Al", 0.1797, 0.9903, 0.6434], ["Mg", 0.8602, 0.1232, 0.7422], ["O", 0.4451, 0.8437, 0.5435], ["O", 0.2563, 0.3751, 0.277], ["Al", 0.8653, 0.7264, 0.4871], ["Al", 0.0427, 0.4232, 0.705], ["Al", 0.8587, 0.2025, 0.6333], ["O", 0.3008, 0.7083, 0.6306], ["O", 0.5742, 0.7837, 0.7903], ["O", 0.0436, 0.9965, 0.6147], ["O", 0.3656, 0.9013, 0.7257], ["O", 0.3088, 0.3851, 0.5772], ["Mg", 0.483, 0.7682, 0.2806], ["Al", 0.8737, 0.3757, 0.336], ["Al", 0.3208, 0.4982, 0.5286], ["O", 0.5191, 0.5895, 0.7299], ["O", 0.0181, 0.0158, 0.7366], ["Al", 0.534, 0.6094, 0.7969], ["O", 0.514, 0.746, 0.445], ["O", 0.164, 0.0964, 0.3321], ["O", 0.8903, 0.0187, 0.3937], ["O", 0.8648, 0.0893, 0.6728], ["O", 0.6905, 0.9281, 0.8831], ["O", 0.4576, 0.102, 0.5252], ["Al", 0.8486, 0.0076, 0.8564], ["O", 0.4351, 0.2972, 0.3356], ["H", 0.5173, 0.3146, 0.1954], ["H", 0.4835, 0.6823, 0.1929], ["H", 0.5327, 0.007, 0.2565], ["H", 0.199, 0.1235, 0.209], ["H", 0.9717, 0.7013, 0.899], ["H", 0.2409, 0.1899, 0.8823], ["H", 0.4455, 0.6985, 0.9084], ["H", 0.0291, 0.1888, 0.8963]]}, "definitions": "The barrier for holes is the channel's valence edge less the insulator's, and that for electrons is the insulator's conduction edge less the channel's. By our own rule, the glass's valence edge passes over one filled level for every 20 anions, which in oxides usually puts it 0.2 to 0.7 eV under the highest, and with nitrogen can put it further. Its conduction edge passes over up to as many empty levels that are spread over fewer than ten atoms.", "run_times": ["r²SCAN and HSE06 on the channel in our DFT code, 2 runs (3 to 12 atoms): 10 to 58 s each on 16 vCPUs (AMD EPYC).", "melt, quench and vibrations of the glass with PET-MAD, 6 runs (126 atoms): 1,269 to 2,663 s each on 4 vCPUs (AMD EPYC, Intel Xeon).", "r²SCAN relaxation of the glass in our DFT code, 6 runs (126 atoms): 90 to 244 s each on 16 vCPUs (AMD EPYC, Intel Xeon).", "levels of the glass in our DFT code, once with HSE06 and twice with dielectric-dependent PBE0, 6 runs (126 atoms): 185 to 324 s each on 16 vCPUs (AMD EPYC).", "melt and quench of the film with PET-MAD, 16 runs (165 atoms): 1,434 to 2,857 s each on 4 vCPUs (AMD EPYC, Intel Xeon).", "relaxation of the sheet on the film with PET-MAD and D3, 16 runs (201 atoms): 438 to 733 s each on 4 vCPUs (AMD EPYC, Intel Xeon).", "r²SCAN+rVV10 relaxation of the stack in our DFT code, 16 runs (201 atoms): 74 to 218 s each on 16 vCPUs (AMD EPYC, Intel Xeon)."]}